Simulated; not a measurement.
{"material": "amorphous SiO₂/largely crystalline HfO₂ with an oxide layer of 50% Ga and 50% Lu", "family": "dipole layers between amorphous silica and largely crystalline hafnia", "design": {"dopant": "Ga", "codopant": "Lu", "share": 50}, "added_cations_1e14_per_cm2": {"Ga": 3.63, "Lu": 3.63}, "method": "Learned potentials made this structure. NEP89 quenched the two films, and PET-MAD relaxed them, and then, with every mass set to 25 u, melted the middle of the stack at 5000 K, held it at 3200 K for 4.5 ps, cooled it to 1400 K in 9 ps and then to 100 K, and relaxed it. r²SCAN at 500 eV (PAW, Γ point, dipole correction) then relaxed it for up to 12 steps, towards 0.12 eV/Å. Atoms tagged 0 stayed where the potentials put them, and those tagged 2 moved as one body. The undoped stacks' and crystalline oxides' values were calculated beforehand in the DFT code, with the same PAW files. A threshold shift is the vacuum step of a blank, which is the same stack with a layer of HfO₂, less this stack's.", "check_against_measurements": "This method missed its check: for six elements, differences between mean shifts were 0.32 V off, where 0.25 was allowed and predicting no change gives 0.44. That supports a large change's direction, and not its size. The other quantities are unchecked. No measured shift was compared for Ga. No measured shift was compared for Lu.", "limits": "There is no silicon channel, gate metal or fixed charge, and the layer was put at the interface by hand. The potentials have no explicit long-range electrostatics. PET-MAD's energies favour large dipoles more than r²SCAN's do, so it probably exaggerates differences between layers. The slab's free faces can set its gap. The melt's height is fixed by an assumed volume for each oxide, which the added thickness mostly repeats.", "note": "This is one small glass. Its step scatters from glass to glass by 0.6 to 1.2 V, depending on the layer, so only the mean of many is a prediction. A state's shares are as the DFT code divides it among the atoms, and another division would give other shares.", "zero_of_the_shifts": "The blank only adds HfO₂ to HfO₂, which should shift nothing, yet its vacuum step lies 0.26 ± 0.05 V from that of the stack with no layer, for an unknown cause. So the zero of these shifts is unsure by about that much, and those from the blank were mostly more negative than the measured ones.", "threshold_shift_of_all_cells_V": {"mean": 0.022, "standard_error": 0.071, "cells": 127, "mean_from_the_stack_with_no_layer": 0.288}, "r2SCAN": {"vacuum_step_hafnia_less_silica_eV": -0.346, "slab_gap_eV": 3.036, "highest_filled_state_shares": {"O": 0.95, "Si": 0.0, "Hf": 0.05, "Lu": 0.0, "Ga": 0.0}, "lowest_empty_state_shares": {"O": 0.49, "Si": 0.03, "Hf": 0.01, "Lu": 0.01, "Ga": 0.47}, "threshold_shift_V": -0.756, "largest_force_left_eV_per_angstrom": 0.109, "dopants": {"Ga": {"effective_coordination_number": 3.86, "oxygen_bond_angstrom": 1.862, "share_of_its_oxygens_on_Si": 0.36, "share_of_its_oxygens_on_Hf": 0.45}, "Lu": {"effective_coordination_number": 5.39, "oxygen_bond_angstrom": 2.227, "share_of_its_oxygens_on_Si": 0.35, "share_of_its_oxygens_on_Hf": 0.65}}, "Si_O_Si_bridges": 44, "oxygens_on_one_Si": 8, "O_O_bonds": 0}, "structure_from_the_learned_potentials": {"cell_angstrom": [10.5, 10.5, 29.0], "elements": "O Si O Si O O Si Si O Si O Si O O O O Si O O O O Si Si O O O Si O O O O O Si O O O O Si O O O O Si O O Si Si Si O O O Si O O Si O O O O O O Si Si O O O O O Si Si Si Si O O O O O Hf O Hf O Hf O O O O Hf O O O Hf O O O Hf Hf O O O O O Hf O O O Hf O O O O O Hf Hf Hf Hf Hf Hf O O Hf O O O O Hf Hf O Hf O O Hf O Hf O O O O Hf Hf Hf O O O O O O O O Lu Ga Lu Lu Ga O Ga O Lu O Ga O O O O O", "tags": "11000111100000111010100001100110101010001001010000001100100111111111110012121112111122121221121111122122122212211212212221221212222211112212121111111111111111111111", "positions_angstrom": [[9.666, 6.88, 15.128], [6.926, 1.979, 12.654], [5.775, 4.204, 5.621], [0.482, 7.724, 6.264], [7.397, 4.171, 7.63], [2.625, 3.374, 9.865], [5.899, 0.92, 10.173], [1.954, 0.42, 12.029], [6.856, 1.624, 14.244], [7.151, 4.893, 6.184], [1.87, 5.605, 8.499], [2.647, 4.184, 8.51], [4.549, 8.046, 6.522], [10.038, 4.964, 7.495], [6.603, 2.319, 9.637], [4.306, 3.844, 11.619], [5.738, 7.088, 9.986], [0.224, 9.252, 5.72], [7.252, 7.787, 10.0], [6.677, 8.81, 7.635], [5.792, 1.204, 11.777], [1.114, 0.074, 6.172], [10.056, 5.0, 5.864], [2.691, 8.866, 8.425], [0.391, 0.531, 7.54], [10.038, 5.562, 12.76], [9.112, 5.713, 14.087], [0.072, 7.45, 7.839], [1.223, 1.496, 5.391], [10.414, 5.696, 10.111], [0.377, 0.812, 12.073], [8.544, 4.627, 5.36], [3.539, 9.451, 9.741], [0.797, 4.043, 5.384], [1.738, 4.514, 11.953], [3.434, 2.932, 5.675], [6.992, 10.282, 9.894], [5.918, 7.465, 7.153], [4.088, 4.281, 7.774], [10.306, 6.548, 5.382], [2.62, 10.405, 15.916], [8.363, 1.619, 7.725], [0.286, 5.98, 8.52], [10.065, 3.329, 11.267], [2.669, 10.062, 6.225], [5.444, 4.75, 12.24], [9.507, 0.617, 8.348], [7.537, 9.067, 8.98], [5.611, 6.534, 8.445], [2.092, 7.518, 6.212], [8.942, 9.605, 8.452], [4.738, 3.371, 6.578], [8.368, 1.582, 12.074], [9.781, 1.207, 9.81], [7.131, 2.637, 8.115], [1.788, 3.089, 7.637], [1.029, 8.535, 15.083], [5.706, 2.26, 7.348], [6.842, 6.506, 6.216], [5.76, 5.96, 11.166], [4.501, 0.297, 9.574], [9.783, 1.734, 11.317], [2.454, 9.288, 14.741], [4.562, 8.221, 10.229], [8.766, 4.406, 14.93], [2.402, 9.939, 10.792], [2.32, 10.097, 13.346], [2.678, 1.864, 11.96], [2.796, 3.376, 11.445], [0.184, 4.805, 11.486], [1.808, 2.898, 6.0], [3.081, 8.616, 6.86], [4.095, 8.233, 17.709], [1.989, 9.136, 23.636], [0.143, 3.159, 17.988], [5.49, 9.134, 23.632], [1.858, 5.481, 16.189], [0.269, 7.063, 19.52], [8.974, 2.888, 19.908], [3.74, 2.737, 23.198], [3.02, 2.769, 17.551], [3.602, 1.83, 19.549], [5.48, 10.375, 16.201], [7.421, 3.194, 17.916], [3.742, 4.206, 21.807], [7.242, 4.205, 21.816], [9.011, 4.314, 18.476], [1.998, 6.693, 23.581], [3.858, 0.439, 18.112], [0.239, 4.209, 21.82], [7.239, 2.732, 23.203], [7.285, 0.414, 18.066], [5.576, 5.738, 16.161], [8.989, 6.692, 23.588], [1.837, 4.351, 18.238], [0.213, 1.694, 19.505], [5.553, 0.419, 20.018], [0.082, 5.707, 17.976], [1.9, 5.607, 19.912], [1.993, 3.885, 23.628], [7.244, 1.48, 21.617], [5.549, 9.695, 18.38], [3.748, 6.734, 21.622], [0.232, 1.483, 21.622], [7.435, 5.675, 18.039], [5.492, 5.324, 22.104], [0.237, 9.455, 21.823], [7.243, 6.733, 21.626], [0.239, 8.208, 17.599], [3.738, 9.454, 21.816], [8.988, 3.884, 23.636], [7.238, 7.064, 19.491], [3.924, 1.563, 16.183], [3.741, 7.986, 23.209], [3.804, 6.944, 19.429], [0.239, 7.988, 23.216], [8.99, 5.324, 22.112], [1.955, 0.396, 19.927], [5.491, 1.44, 23.568], [7.24, 7.985, 23.212], [3.739, 1.48, 21.617], [8.98, 0.347, 19.932], [7.242, 9.452, 21.818], [5.491, 6.69, 23.582], [8.946, 9.671, 18.126], [0.238, 2.736, 23.206], [1.935, 2.96, 19.813], [5.491, 0.068, 22.099], [0.242, 6.735, 21.631], [8.988, 9.136, 23.64], [1.988, 0.072, 22.105], [5.487, 3.882, 23.629], [5.721, 4.499, 18.034], [5.486, 8.168, 19.813], [5.349, 2.9, 19.357], [9.036, 5.647, 20.032], [1.988, 1.444, 23.573], [8.988, 0.072, 22.106], [7.214, 1.81, 19.507], [1.993, 5.325, 22.106], [3.256, 2.685, 14.766], [8.986, 1.442, 23.579], [0.134, 0.32, 17.986], [5.582, 5.63, 19.882], [7.082, 8.386, 17.789], [3.551, 8.129, 14.742], [5.008, 5.189, 13.719], [6.445, 8.9, 14.234], [5.253, 7.852, 15.855], [9.769, 8.858, 14.74], [3.644, 4.641, 15.404], [1.995, 9.673, 18.037], [7.014, 10.467, 15.184], [9.016, 8.188, 19.564], [0.603, 6.797, 16.369], [2.065, 8.075, 19.508], [6.674, 4.205, 14.931], [3.756, 5.315, 18.104], [7.599, 8.041, 13.186], [8.696, 9.881, 15.856], [5.292, 3.245, 16.312], [6.678, 3.643, 12.606], [9.138, 8.904, 13.041], [7.638, 6.271, 13.561]]}, "structure_after_r2SCAN": {"cell_angstrom": [10.5, 10.5, 29.0], "elements": "O Si O Si O O Si Si O Si O Si O O O O Si O O O O Si Si O O O Si O O O O O Si O O O O Si O O O O Si O O Si Si Si O O O Si O O Si O O O O O O Si Si O O O O O Si Si Si Si O O O O O Hf O Hf O Hf O O O O Hf O O O Hf O O O Hf Hf O O O O O Hf O O O Hf O O O O O Hf Hf Hf Hf Hf Hf O O Hf O O O O Hf Hf O Hf O O Hf O Hf O O O O Hf Hf Hf O O O O O O O O Lu Ga Lu Lu Ga O Ga O Lu O Ga O O O O O", "tags": "11000111100000111010100001100110101010001001010000001100100111111111110012121112111122121221121111122122122212211212212221221212222211112212121111111111111111111111", "positions_angstrom": [[9.722, 7.257, 14.993], [6.997, 2.131, 12.574], [5.775, 4.204, 5.621], [0.482, 7.724, 6.264], [7.397, 4.171, 7.63], [2.634, 3.404, 9.868], [5.921, 0.946, 10.184], [2.019, 0.512, 11.953], [6.949, 1.928, 14.183], [7.151, 4.893, 6.184], [1.87, 5.605, 8.499], [2.647, 4.184, 8.51], [4.549, 8.046, 6.522], [10.038, 4.964, 7.495], [6.618, 2.342, 9.632], [4.37, 3.899, 11.564], [5.749, 7.137, 9.959], [0.224, 9.252, 5.72], [7.273, 7.797, 9.976], [6.677, 8.81, 7.635], [5.853, 1.27, 11.782], [1.114, 0.074, 6.172], [10.056, 5.0, 5.864], [2.691, 8.866, 8.425], [0.391, 0.531, 7.54], [10.119, 5.676, 12.758], [9.201, 5.986, 14.067], [0.072, 7.45, 7.839], [1.223, 1.496, 5.391], [10.411, 5.728, 10.104], [0.435, 0.86, 12.053], [8.544, 4.627, 5.36], [3.553, 9.496, 9.714], [0.797, 4.043, 5.384], [1.806, 4.634, 11.92], [3.434, 2.932, 5.675], [6.997, 10.292, 9.888], [5.918, 7.465, 7.153], [4.088, 4.281, 7.774], [10.306, 6.548, 5.382], [2.692, 10.769, 15.764], [8.363, 1.619, 7.725], [0.286, 5.98, 8.52], [10.155, 3.38, 11.293], [2.669, 10.062, 6.225], [5.507, 4.818, 12.162], [9.507, 0.617, 8.348], [7.537, 9.067, 8.98], [5.611, 6.534, 8.445], [2.092, 7.518, 6.212], [8.942, 9.605, 8.452], [4.738, 3.371, 6.578], [8.421, 1.639, 12.023], [9.824, 1.257, 9.785], [7.131, 2.637, 8.115], [1.788, 3.089, 7.637], [1.104, 8.867, 14.903], [5.706, 2.26, 7.348], [6.842, 6.506, 6.216], [5.784, 6.016, 11.102], [4.525, 0.339, 9.565], [9.846, 1.788, 11.294], [2.588, 9.562, 14.681], [4.583, 8.278, 10.197], [8.868, 4.751, 15.014], [2.39, 10.016, 10.707], [2.551, 10.219, 13.217], [2.723, 1.953, 11.917], [2.846, 3.469, 11.446], [0.234, 4.879, 11.497], [1.808, 2.898, 6.0], [3.081, 8.616, 6.86], [4.139, 8.804, 17.613], [2.073, 9.842, 23.457], [0.219, 3.772, 17.827], [5.573, 9.84, 23.453], [1.914, 5.946, 16.019], [0.342, 7.69, 19.346], [9.039, 3.544, 19.721], [3.824, 3.443, 23.019], [3.05, 3.355, 17.315], [3.674, 2.474, 19.368], [5.508, 10.835, 16.054], [7.5, 3.791, 17.708], [3.826, 4.912, 21.628], [7.326, 4.911, 21.637], [9.082, 4.939, 18.284], [2.082, 7.399, 23.402], [3.922, 1.037, 17.952], [0.323, 4.915, 21.641], [7.323, 3.438, 23.024], [7.373, 0.992, 17.847], [5.703, 6.088, 15.989], [9.073, 7.398, 23.409], [1.917, 4.959, 18.06], [0.29, 2.34, 19.324], [5.652, 1.068, 19.829], [0.173, 6.309, 17.811], [1.989, 6.262, 19.724], [2.077, 4.591, 23.449], [7.327, 2.186, 21.438], [5.61, 10.299, 18.23], [3.832, 7.44, 21.443], [0.316, 2.189, 21.443], [7.488, 6.283, 17.904], [5.576, 6.029, 21.925], [0.321, 10.161, 21.644], [7.326, 7.439, 21.447], [0.348, 8.788, 17.418], [3.822, 10.16, 21.637], [9.071, 4.59, 23.457], [7.312, 7.7, 19.322], [3.976, 2.016, 16.006], [3.825, 8.691, 23.03], [3.861, 7.557, 19.281], [0.323, 8.694, 23.037], [9.073, 6.03, 21.933], [2.031, 1.062, 19.753], [5.575, 2.146, 23.389], [7.324, 8.691, 23.033], [3.822, 2.185, 21.438], [9.053, 1.015, 19.735], [7.326, 10.158, 21.639], [5.575, 7.396, 23.403], [9.058, 10.287, 17.924], [0.322, 3.442, 23.027], [2.034, 3.614, 19.642], [5.574, 0.774, 21.92], [0.326, 7.441, 21.452], [9.071, 9.842, 23.461], [2.072, 0.778, 21.926], [5.571, 4.588, 23.45], [5.796, 5.088, 17.908], [5.574, 8.816, 19.674], [5.431, 3.522, 19.21], [9.129, 6.307, 19.843], [2.072, 2.15, 23.394], [9.072, 0.778, 21.927], [7.311, 2.416, 19.305], [2.076, 6.031, 21.927], [3.298, 3.101, 14.569], [9.07, 2.147, 23.4], [0.22, 0.933, 17.814], [5.648, 6.279, 19.706], [7.083, 8.937, 17.569], [3.647, 8.376, 14.78], [5.12, 5.314, 13.617], [6.568, 9.172, 14.256], [5.388, 8.217, 15.89], [9.846, 9.229, 14.558], [3.705, 5.026, 15.308], [2.075, 10.262, 17.915], [7.091, 10.806, 15.14], [9.084, 8.837, 19.351], [0.706, 7.314, 16.207], [2.126, 8.722, 19.4], [6.782, 4.423, 14.871], [3.84, 5.912, 17.928], [7.664, 8.259, 13.191], [8.826, 10.298, 15.688], [5.34, 3.597, 16.215], [6.792, 3.781, 12.445], [9.16, 9.154, 12.887], [7.731, 6.479, 13.465]]}, "run_times": ["melt and quench of 2 cells with the learned potential PET-MAD, 64 runs (164 atoms): 2,019 to 6,539 s each on 4 vCPUs (AMD EPYC, Intel Xeon).", "r²SCAN relaxation, 128 runs (164 atoms): 152 to 1,283 s each on 16 vCPUs (AMD EPYC, Intel Xeon).", "HSE06 single point, 3 runs (164 atoms): 629 to 732 s each on 16 vCPUs (AMD EPYC)."]}